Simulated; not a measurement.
{"formula": "CaAg4P2", "space_group": "Cmmm", "property": "band gap", "method": {"name": "HSE06, without phonons or spin–orbit coupling", "program": "dft", "known_error": "In our tests HSE06 closed several narrow gaps, of up to 0.3 eV, and an optical one of 0.75 eV. A zero can also be false where the real crystal has a lower symmetry."}, "structure": {"cell": {"a": 4.126, "b": 15.135, "c": 4.118}, "sites": [["Ca", "2a", 0, 0, 0], ["Ag", "4i", 0, 0.3176, 0], ["Ag", "4j", 0, 0.1798, 0.5], ["P", "4j", 0, 0.4267, 0.5]], "relaxed_in": "r²SCAN", "starting_structure": "a calculated one, made by putting other elements into a structure from the Materials Project or the Crystallography Open Database and relaxing it with the learned potential PET-OMat"}, "values": {"band_gap_eV": 0.0}, "ground_state": {"method": "r²SCAN", "program": "dft", "energy_above_hull_meV_per_atom": 61, "band_gap_eV": 0.0, "magnetic_order": "none"}, "run_times": {"this_property": ["HSE06 single point with band energies (7 atoms, 189 k-points, bands at 14 k-points): 23 s on 16 vCPUs (AMD EPYC)."]}}